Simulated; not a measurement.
{"material": "amorphous SiO₂/largely crystalline HfO₂ with an oxide layer of 75% Ta and 25% Ba", "family": "dipole layers between amorphous silica and largely crystalline hafnia", "design": {"dopant": "Ta", "codopant": "Ba", "share": 25}, "added_cations_1e14_per_cm2": {"Ba": 1.81, "Ta": 5.44}, "method": "Learned potentials made this structure. NEP89 quenched the two films, and PET-MAD relaxed them, and then, with every mass set to 25 u, melted the middle of the stack at 5000 K, held it at 3200 K for 4.5 ps, cooled it to 1400 K in 9 ps and then to 100 K, and relaxed it. r²SCAN at 500 eV (PAW, Γ point, dipole correction) then relaxed it for up to 12 steps, towards 0.12 eV/Å. Atoms tagged 0 stayed where the potentials put them, and those tagged 2 moved as one body. The undoped stacks' and crystalline oxides' values were calculated beforehand in the DFT code, with the same PAW files. A threshold shift is the vacuum step of a blank, which is the same stack with a layer of HfO₂, less this stack's.", "check_against_measurements": "This method missed its check: for six elements, differences between mean shifts were 0.32 V off, where 0.25 was allowed and predicting no change gives 0.44. That supports a large change's direction, and not its size. The other quantities are unchecked. No measured shift was compared for Ba.", "limits": "There is no silicon channel, gate metal or fixed charge, and the layer was put at the interface by hand. The potentials have no explicit long-range electrostatics. PET-MAD's energies favour large dipoles more than r²SCAN's do, so it probably exaggerates differences between layers. The slab's free faces can set its gap. The melt's height is fixed by an assumed volume for each oxide, which the added thickness mostly repeats.", "note": "This is one small glass. Its step scatters from glass to glass by 0.6 to 1.2 V, depending on the layer, so only the mean of many is a prediction. A state's shares are as the DFT code divides it among the atoms, and another division would give other shares.", "zero_of_the_shifts": "The blank only adds HfO₂ to HfO₂, which should shift nothing, yet its vacuum step lies 0.26 ± 0.05 V from that of the stack with no layer, for an unknown cause. So the zero of these shifts is unsure by about that much, and those from the blank were mostly more negative than the measured ones.", "threshold_shift_of_all_cells_V": {"mean": -0.51, "standard_error": 0.082, "cells": 127, "mean_from_the_stack_with_no_layer": -0.246}, "r2SCAN": {"vacuum_step_hafnia_less_silica_eV": -0.393, "slab_gap_eV": 3.85, "highest_filled_state_shares": {"Si": 0.0, "O": 0.95, "Hf": 0.05, "Ta": 0.0, "Ba": 0.0}, "lowest_empty_state_shares": {"Si": 0.01, "O": 0.37, "Hf": 0.04, "Ta": 0.58, "Ba": 0.0}, "threshold_shift_V": -0.855, "largest_force_left_eV_per_angstrom": 0.085, "dopants": {"Ba": {"effective_coordination_number": 4.45, "oxygen_bond_angstrom": 2.609, "share_of_its_oxygens_on_Si": 0.73, "share_of_its_oxygens_on_Hf": 0.0}, "Ta": {"effective_coordination_number": 4.69, "oxygen_bond_angstrom": 1.913, "share_of_its_oxygens_on_Si": 0.26, "share_of_its_oxygens_on_Hf": 0.48}}, "Si_O_Si_bridges": 44, "oxygens_on_one_Si": 8, "O_O_bonds": 0}, "structure_from_the_learned_potentials": {"cell_angstrom": [10.5, 10.5, 30.0], "elements": "Si O O O O O O Si O Si O O Si O Si Si O O O O O O O Si O Si Si Si O Si O O Si O Si O O O Si Si O O O O O O Si Si O O O O O O Si Si O O O O O Si Si O O O O Si O Si O Si Hf O O Hf O O Hf Hf Hf O O Hf O O Hf O O O O O O Hf Hf O O Hf O O O O O O O O Hf O O Hf O O Hf Hf O O Hf O O O O O O Hf O Hf O O O Hf O O O Hf Hf Hf Hf O O O O O Hf Hf O O O Ta Ba O O Ta O O O O O Ta O Ta O Ta O O O Ta O O Ba", "tags": "1110101010101110100110010101011000111110100101100001110011010011010000012111122211122211212122121112111211122212212212112221211112122121212122221111111111111111111111111", "positions_angstrom": [[8.244, 3.15, 11.681], [2.381, 10.409, 11.472], [10.154, 5.567, 14.478], [4.388, 4.452, 6.252], [0.343, 8.91, 11.807], [7.135, 4.186, 6.185], [2.398, 2.558, 11.977], [8.097, 5.47, 6.561], [9.295, 1.997, 11.658], [2.338, 1.19, 5.997], [6.356, 1.192, 9.988], [5.652, 2.505, 7.63], [5.644, 7.238, 9.801], [7.05, 6.432, 10.082], [9.862, 5.176, 12.943], [0.326, 8.301, 8.622], [8.315, 8.543, 11.899], [5.387, 7.601, 8.23], [7.51, 8.94, 7.163], [6.691, 10.382, 12.351], [3.754, 5.638, 12.793], [2.685, 3.723, 7.964], [7.8, 0.941, 7.754], [1.488, 3.715, 11.165], [9.202, 10.196, 5.608], [6.154, 1.159, 11.574], [0.176, 9.542, 5.939], [3.257, 6.188, 11.419], [9.549, 5.746, 5.86], [3.16, 1.306, 11.239], [9.893, 6.445, 11.916], [5.148, 8.707, 5.968], [6.307, 1.23, 8.401], [0.181, 9.492, 7.553], [1.817, 8.924, 11.093], [6.776, 2.523, 12.173], [9.634, 8.019, 9.689], [4.384, 6.375, 10.266], [7.382, 5.06, 9.286], [5.132, 10.328, 6.224], [8.45, 4.385, 12.757], [1.743, 5.409, 6.024], [5.978, 4.854, 8.466], [2.232, 5.081, 10.729], [0.517, 6.892, 7.831], [3.396, 1.672, 9.684], [7.338, 0.82, 15.713], [0.481, 6.482, 6.257], [0.49, 7.967, 5.472], [2.345, 2.781, 5.539], [3.814, 0.568, 5.679], [5.832, 8.516, 10.807], [1.628, 8.749, 9.499], [4.779, 6.839, 15.51], [2.765, 4.144, 6.394], [6.256, 7.944, 6.899], [7.86, 3.873, 10.246], [6.338, 7.928, 13.435], [8.501, 5.274, 8.136], [4.582, 1.263, 11.98], [6.557, 0.323, 5.562], [7.849, 10.387, 6.492], [6.748, 8.78, 12.127], [2.643, 7.692, 11.651], [1.267, 0.123, 5.367], [1.127, 2.866, 9.794], [5.297, 0.058, 7.85], [2.272, 2.344, 8.71], [1.971, 1.234, 7.58], [5.749, 4.013, 7.076], [7.004, 6.656, 6.281], [9.636, 7.907, 11.31], [9.992, 2.26, 24.198], [2.064, 2.257, 19.199], [7.214, 4.139, 20.904], [0.542, 5.726, 20.396], [9.718, 9.427, 18.726], [3.594, 4.009, 24.624], [2.152, 7.508, 23.103], [4.742, 5.757, 24.191], [3.153, 3.945, 19.432], [9.888, 7.369, 20.105], [4.622, 6.09, 18.428], [9.99, 5.759, 24.206], [5.992, 5.758, 22.606], [6.034, 0.507, 24.572], [0.532, 2.223, 20.51], [1.841, 3.993, 21.016], [8.842, 7.51, 24.633], [9.816, 7.247, 16.851], [8.846, 0.516, 24.632], [1.88, 0.465, 20.964], [8.843, 4.008, 24.628], [4.741, 9.255, 24.196], [0.456, 9.201, 20.413], [0.742, 9.253, 22.621], [7.458, 2.232, 19.313], [8.44, 4.077, 19.126], [4.422, 9.268, 18.993], [0.785, 4.011, 24.571], [7.108, 7.562, 21.023], [2.187, 5.737, 19.163], [9.3, 4.005, 16.483], [3.27, 9.256, 22.809], [7.178, 7.718, 16.719], [9.86, 3.964, 20.602], [3.19, 7.609, 19.331], [8.521, 2.26, 22.809], [0.786, 0.509, 24.571], [7.407, 7.51, 23.099], [8.166, 0.754, 17.145], [3.594, 7.507, 24.623], [9.993, 9.259, 24.208], [6.039, 5.895, 20.448], [8.52, 9.262, 22.822], [3.266, 5.758, 22.807], [8.412, 0.425, 19.279], [0.748, 2.258, 22.615], [4.758, 4.099, 20.562], [7.158, 0.418, 20.98], [0.74, 5.762, 22.619], [3.272, 2.256, 22.814], [6.035, 4.014, 24.571], [5.889, 2.262, 20.543], [3.594, 0.505, 24.627], [5.821, 9.226, 20.512], [2.972, 0.527, 17.263], [4.679, 0.591, 20.733], [7.614, 5.965, 19.057], [7.408, 0.51, 23.104], [1.824, 7.529, 20.95], [8.519, 5.761, 22.818], [6.034, 7.504, 24.567], [8.514, 7.753, 18.412], [7.405, 4.011, 23.099], [3.2, 0.469, 19.312], [4.741, 2.258, 24.203], [9.871, 0.53, 20.696], [5.995, 2.264, 22.621], [4.705, 2.176, 18.76], [0.784, 7.51, 24.581], [5.995, 9.254, 22.614], [2.156, 4.007, 23.098], [2.157, 0.506, 23.1], [3.479, 3.913, 17.446], [9.855, 2.163, 18.56], [8.483, 1.722, 14.973], [6.089, 8.242, 15.333], [0.002, 0.671, 13.426], [7.2, 9.265, 18.99], [4.654, 9.458, 15.624], [3.754, 5.811, 16.729], [4.637, 7.409, 20.715], [5.941, 1.671, 15.903], [1.85, 5.534, 16.24], [6.742, 3.905, 17.69], [4.931, 4.412, 15.759], [9.613, 2.168, 16.602], [10.214, 5.184, 18.418], [10.487, 5.599, 16.447], [7.163, 9.897, 15.06], [5.302, 3.056, 17.078], [1.75, 9.57, 15.014], [0.625, 1.779, 15.794], [0.445, 4.122, 12.318], [2.915, 9.434, 16.344], [2.93, 7.655, 17.19], [1.918, 9.273, 19.047], [4.836, 3.708, 13.436]]}, "structure_after_r2SCAN": {"cell_angstrom": [10.5, 10.5, 30.0], "elements": "Si O O O O O O Si O Si O O Si O Si Si O O O O O O O Si O Si Si Si O Si O O Si O Si O O O Si Si O O O O O O Si Si O O O O O O Si Si O O O O O Si Si O O O O Si O Si O Si Hf O O Hf O O Hf Hf Hf O O Hf O O Hf O O O O O O Hf Hf O O Hf O O O O O O O O Hf O O Hf O O Hf Hf O O Hf O O O O O O Hf O Hf O O O Hf O O O Hf Hf Hf Hf O O O O O Hf Hf O O O Ta Ba O O Ta O O O O O Ta O Ta O Ta O O O Ta O O Ba", "tags": "1110101010101110100110010101011000111110100101100001110011010011010000012111122211122211212122121112111211122212212212112221211112122121212122221111111111111111111111111", "positions_angstrom": [[8.213, 3.168, 11.655], [2.351, 10.405, 11.462], [9.934, 5.814, 14.35], [4.388, 4.452, 6.252], [0.261, 8.92, 11.796], [7.135, 4.186, 6.185], [2.486, 2.581, 11.971], [8.097, 5.47, 6.561], [9.251, 2.003, 11.68], [2.338, 1.19, 5.997], [6.363, 1.215, 9.973], [5.652, 2.505, 7.63], [5.625, 7.255, 9.801], [7.012, 6.416, 10.094], [9.838, 5.226, 12.859], [0.326, 8.301, 8.622], [8.259, 8.345, 12.002], [5.387, 7.601, 8.23], [7.51, 8.94, 7.163], [6.882, 10.416, 12.243], [3.877, 5.682, 12.765], [2.685, 3.723, 7.964], [7.8, 0.941, 7.754], [1.507, 3.712, 11.208], [9.202, 10.196, 5.608], [6.176, 1.165, 11.554], [0.176, 9.542, 5.939], [3.255, 6.218, 11.441], [9.549, 5.746, 5.86], [3.164, 1.279, 11.239], [9.953, 6.387, 11.709], [5.148, 8.707, 5.968], [6.307, 1.23, 8.401], [0.181, 9.492, 7.553], [1.762, 8.924, 11.131], [6.729, 2.562, 12.135], [9.576, 8.088, 9.65], [4.315, 6.466, 10.236], [7.377, 5.062, 9.284], [5.132, 10.328, 6.224], [8.429, 4.434, 12.67], [1.743, 5.409, 6.024], [5.978, 4.854, 8.466], [2.244, 5.083, 10.782], [0.517, 6.892, 7.831], [3.396, 1.654, 9.678], [6.766, 1.136, 15.672], [0.481, 6.482, 6.257], [0.49, 7.967, 5.472], [2.345, 2.781, 5.539], [3.814, 0.568, 5.679], [5.852, 8.561, 10.76], [1.606, 8.713, 9.531], [4.334, 7.098, 15.468], [2.765, 4.144, 6.394], [6.256, 7.944, 6.899], [7.854, 3.848, 10.199], [6.082, 8.132, 13.422], [8.501, 5.274, 8.136], [4.604, 1.142, 11.96], [6.557, 0.323, 5.562], [7.849, 10.387, 6.492], [6.719, 8.802, 12.111], [2.567, 7.688, 11.72], [1.267, 0.123, 5.367], [1.149, 2.872, 9.819], [5.297, 0.058, 7.85], [2.272, 2.344, 8.71], [1.971, 1.234, 7.58], [5.749, 4.013, 7.076], [7.004, 6.656, 6.281], [9.594, 7.883, 11.264], [9.402, 2.628, 24.126], [1.514, 2.63, 19.151], [6.648, 4.499, 20.822], [-0.025, 6.086, 20.326], [9.188, 9.784, 18.631], [3.004, 4.376, 24.553], [1.562, 7.875, 23.031], [4.152, 6.125, 24.119], [2.609, 4.323, 19.405], [9.346, 7.735, 20.022], [4.098, 6.364, 18.432], [9.4, 6.127, 24.135], [5.402, 6.126, 22.534], [5.444, 0.875, 24.5], [-0.041, 2.598, 20.431], [1.263, 4.361, 20.948], [8.252, 7.878, 24.561], [9.287, 7.582, 16.718], [8.256, 0.884, 24.561], [1.31, 0.789, 20.863], [8.253, 4.376, 24.556], [4.151, 9.622, 24.125], [-0.059, 9.59, 20.297], [0.152, 9.62, 22.549], [6.918, 2.578, 19.279], [7.869, 4.424, 19.058], [3.882, 9.631, 18.922], [0.195, 4.378, 24.499], [6.547, 7.911, 20.949], [1.629, 6.102, 19.122], [8.838, 4.349, 16.291], [2.68, 9.624, 22.737], [6.671, 8.065, 16.665], [9.291, 4.334, 20.53], [2.655, 7.957, 19.276], [7.931, 2.628, 22.737], [0.196, 0.877, 24.499], [6.817, 7.877, 23.028], [7.595, 1.098, 17.093], [3.004, 7.875, 24.552], [9.403, 9.626, 24.136], [5.477, 6.252, 20.374], [7.93, 9.629, 22.75], [2.676, 6.126, 22.736], [7.85, 0.766, 19.212], [0.158, 2.626, 22.544], [4.191, 4.454, 20.553], [6.594, 0.765, 20.904], [0.15, 6.13, 22.548], [2.682, 2.624, 22.743], [5.445, 4.382, 24.5], [5.338, 2.622, 20.492], [3.004, 0.873, 24.556], [5.276, 9.578, 20.443], [2.594, 0.966, 17.191], [4.116, 0.95, 20.684], [7.062, 6.31, 18.977], [6.818, 0.878, 23.033], [1.265, 7.941, 20.856], [7.929, 6.128, 22.746], [5.444, 7.872, 24.495], [8.008, 8.087, 18.336], [6.815, 4.378, 23.028], [2.676, 0.861, 19.252], [4.151, 2.625, 24.132], [9.317, 0.896, 20.604], [5.405, 2.632, 22.549], [4.154, 2.558, 18.755], [0.194, 7.878, 24.509], [5.405, 9.621, 22.542], [1.566, 4.375, 23.027], [1.567, 0.874, 23.028], [2.934, 4.251, 17.416], [9.288, 2.562, 18.469], [7.87, 2.063, 14.908], [5.596, 8.517, 15.267], [-0.648, 0.452, 13.585], [6.676, 9.585, 18.931], [4.124, 9.702, 15.592], [3.258, 6.111, 16.688], [4.08, 7.773, 20.655], [5.351, 1.955, 15.836], [1.365, 5.881, 16.227], [6.201, 4.178, 17.589], [4.362, 4.663, 15.687], [9.051, 2.501, 16.506], [9.658, 5.532, 18.324], [10.0, 5.936, 16.358], [6.615, 10.224, 14.989], [4.724, 3.342, 17.029], [1.274, 9.84, 15.089], [0.022, 1.933, 15.734], [0.47, 4.13, 12.379], [2.436, 9.78, 16.43], [2.498, 7.95, 17.157], [1.39, 9.65, 18.843], [4.782, 3.672, 13.467]]}, "run_times": ["melt and quench of 2 cells with the learned potential PET-MAD, 64 runs (169 atoms): 2,035 to 5,130 s each on 4 vCPUs (AMD EPYC, Intel Xeon).", "r²SCAN relaxation, 128 runs (169 atoms): 124 to 1,449 s each on 16 vCPUs (AMD EPYC, Intel Xeon).", "HSE06 single point, 4 runs (169 atoms): 440 to 736 s each on 16 vCPUs (AMD EPYC, Intel Xeon)."]}